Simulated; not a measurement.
{"formula": "ScVO4", "space_group": "Cmcm", "property": "point defect", "of": {"defect": "Cl on O's site", "site": ["O", "8f", 0, 0.2449, 0.0433]}, "method": {"name": "r²SCAN supercell at one k-point, searched from several starting structures in PBEsol, relaxed in VASP, given its energies by single points in our DFT code, corrected for its size, and set against HSE06's band edges", "program": "VASP 6.6.1 for the supercells' structures, with our DFT code for their energies, our DFT code for the band edges and the permittivity, and pydefect 0.10.1 for the correction", "known_error": "Twenty donors' levels were 0.15 eV from measured ones on average, but the seven deeper than 0.1 eV were 0.4 off and the worst 1.4; formation energies were 0.5 eV off for Schottky and Frenkel pairs, nearly all in halides, and a like calculation of neutral oxygen vacancies was 0.8 eV off. All those tests but the oxygen vacancies' had VASP's energies for the supercells, and not our DFT code's. The cells weren't relaxed again in our DFT code, which would usually change the energies only slightly. A capture's relaxation and emission peak are more sensitive to that."}, "notes": ["Charges from +1 to −1 were calculated, in a supercell of 72 atoms whose images lie 9.5 Å apart. There, at one mean-value k-point, away from Γ, VASP relaxed eleven defect structures with PBEsol, and then, with r²SCAN, the best at each charge that the defect held. A relaxation stops, often at its first step in the second functional, once it is predicted to gain under 4 meV more in the first or 8 meV in the second, and that gain is counted. One that runs out of steps may have up to 50 meV left. The size correction (after Kumagai and Oba) uses a static permittivity of 12.6 to 14.8 by axis. Of two sites it is on the one that is lowest at a charge of +1, by 0.26 eV in PBEsol. Its other charges were started only there, and on another site its levels may differ.", "Each charge's spin was chosen at a k-point that splits degenerate levels, and in PBEsol unless another came close there, so a higher one may be the true one. Only the nearest neighbours are listed, so longer bonds may be left out. In such a compound of V, HSE06's gap may be too wide as well as too narrow, and the levels' depths err with it. The edges' error also passes into the formation energies of charged states, and of those with a shallow or localised carrier.", "The remaining notes are on the crystal's structure and ground state.", "In our tests on thirteen oxides of pentavalent V, the gap in r²SCAN was from 13% narrower than the measured one to 30% wider, and more often wider."], "caution": "Some of these results are doubtful; see the notes after them.", "structure": {"cell": {"a": 5.682, "b": 8.43, "c": 6.518}, "sites": [["Sc", "4a", 0, 0, 0], ["V", "4c", 0, 0.3599, 0.25], ["O", "8f", 0, 0.2449, 0.0433], ["O", "8g", 0.24, 0.9752, 0.25]], "relaxed_in": "r²SCAN", "starting_structure": "a calculated one from the Open Quantum Materials Database"}, "values": {"host_band_gap_eV": 4.63, "stable_charges": [1, 0], "further_charges_may_be_stable": true, "transition_levels": [{"charges": "+1/0", "above_valence_band_eV": 3.32, "below_conduction_band_eV": 1.31}], "formation_energy_with_fermi_level_at_valence_band_top_eV": {"+1": -1.8, "0": 1.52}, "formation_energy_with_fermi_level_in_mid_gap_eV": 0.52, "growth_for_these_energies": {"favours_the_defect": "most", "chemical_potentials_from_elements_at_0_K_eV": {"Cl": -1.2, "O": -2.21}, "in_equilibrium_with": ["Cl₂ gas at 1000 K and 1 bar", "solid V₆O₁₁ from the Materials Project", "solid ScOCl (structure by analogy)"]}, "unpaired_electrons": {"+1": 0, "0": 1}, "capture_of_a_carrier": {"charge_before": 0, "captures": "hole", "zero_phonon_line_eV": 3.32, "relaxation_energy_eV": 1.07, "mean_phonon_energy_meV": 77, "huang_rhys_factor": 14.0, "classical_barrier_to_nonradiative_capture_eV": 1.17, "emission_peak_if_radiative_eV": 2.25, "emission_width_at_300_K_eV": 0.71}}, "ground_state": {"method": "r²SCAN", "program": "our DFT code", "energy_above_hull_meV_per_atom": 13, "magnetic_order": "none"}, "notes_on_the_results": {"notes": ["Aligned by the mean electrostatic potential, HSE06's valence-band top lies 0.66 eV below r²SCAN's, and its conduction-band bottom 0.56 eV above r²SCAN's, whose gap is 3.41 eV with the supercell's settings. Unless it is said below, a deep level stays put while those edges move, so its depth changes by that edge's shift.", "The formation energies and levels are from single points in our DFT code with r²SCAN, at the same k-point, on the structures that VASP relaxed: the perfect cell's and the defect's at charges of +1, 0 and −1. The elements' energies are our DFT code's too, as the chemical potentials are. The structures, the spins, the orbitals that decide which states count and the relaxation that follows a capture are VASP's. So are r²SCAN's own gap and band edges above, and the energy by which the perfect crystal traps a carrier, which therefore compares only roughly with the energies here.", "It isn't clear whether one of its orbitals shifts with a band edge from r²SCAN to HSE06, which leaves its acceptor level (between 4.23 and 4.63 eV above the valence-band top) unsettled.", "At a charge of +1, it has 1 V at 2.13 Å and 1 Sc at 2.64 Å, where O had 1 V at 1.66 Å and 1 Sc at 2.08 Å, and lies 0.5 Å off the site. At a charge of 0, with one unpaired electron and 86% of the atoms' spin on one V, it has 1 V at 2.23 Å and 1 Sc at 2.56 Å, where O had 1 V at 1.66 Å and 1 Sc at 2.08 Å, and lies 0.5 Å off the site. At a charge of −1, with two unpaired electrons and 70% of the atoms' spin on one V, it has 1 V at 2.26 Å and 1 Sc at 2.52 Å, where O had 1 V at 1.66 Å and 1 Sc at 2.08 Å, and lies 0.5 Å off the site.", "At a charge of 0 the defect can capture a hole from the valence-band top, which frees 3.32 eV. The atoms then move, by 2.0 amu^½ Å in mass-weighted distance, and give 1.07 eV to phonons, so the emission peaks at 2.25 eV. Of that relaxation, 0.32 eV is the correction for the cell's size, mostly for the ions' polarisation beyond it. The motion and its forces are only those within the cell. By the forces that set off that motion, the phonons' mean energy is 77 meV, and so the Huang–Rhys factor is 14. That makes the band 0.68 eV wide at half its height in the cold, and 0.71 eV at 300 K. The two states' parabolas cross 1.2 eV up, which is the classical barrier to capture without light. Any error in HSE06's gap passes into these energies. Stiff modes rule the phonons' mean energy, so the Huang–Rhys factor is a lower bound. The hole is taken from its band's edge, though by this method it first traps itself in this crystal, by 0.45 eV, which would lower the zero-phonon line by as much. In our tests in GaN, this method's emission peaks were 0.15 to 0.9 eV too low.", "At a charge of −1, but for the move of the conduction-band bottom to HSE06's, electrons are bound hardly more deeply than in the perfect crystal, if at all, and may lie on the host. So that charge isn't counted. Whether a charge more negative than 0 is stable isn't known, since that turns on an energy that this method can't give.", "These numbers aren't settled, and are only for information. With the Fermi level at the valence-band top, the formation energy came out at 5.75 eV at a charge of −1. Counted from the valence-band top, the runs put the level (0/−1) at 4.23 eV.", "Cl₂ and O₂ are taken as no richer than at 1000 K and 1 bar, and all else is at 0 K. With the Fermi level less than 1.80 eV above the valence-band top its energy is below zero, so it would form until it had pushed the Fermi level back. The supercell's shape and volume were held, and the strain around this Cl reaches its images, so the formation energies may be too high or too low.", "The remaining notes are on the crystal's structure and ground state.", "The crystal lies 13 meV per atom above another structure of this formula, a measured one (COD 4501809) in space group I4_1/amd."]}, "run_times": {"this_property": ["Our DFT code, r²SCAN single point (12 atoms, 60 k-points): 7 s on 4 vCPUs (AMD EPYC).", "Our DFT code, HSE06 single point with band energies (12 atoms, 45 k-points, bands at 5 k-points): 53 s on 16 vCPUs (AMD EPYC).", "Our DFT code, r²SCAN single point with band energies (12 atoms, 180 k-points, bands at 4 k-points): 8 s on 4 vCPUs (AMD EPYC).", "Our DFT code, r²SCAN DFPT Γ-point phonons, permittivity and Born charges with their ground state (12 atoms, 60 k-points, further k-points of its own for the field's response): 19 s on 16 vCPUs (AMD EPYC).", "pydefect, finite-size charge corrections, 13 runs: 2 to 4 s each on 4 vCPUs (AMD EPYC), summing to 42 s.", "Our DFT code, r²SCAN single point, 4 runs (72 atoms, 1 k-point): from 22 s (charged cell) to 61 s (spin-polarised, charged cell) on 4 vCPUs (Intel Xeon), summing to 2.8 min.", "Its runs, timed or not, include those on the perfect crystal, and any on an element, but not those behind its hull of competing phases."]}}